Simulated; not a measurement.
{"material": "amorphous SiO₂/largely crystalline HfO₂ with an oxide layer of 75% Mg and 25% Li", "family": "dipole layers between amorphous silica and largely crystalline hafnia", "design": {"dopant": "Mg", "codopant": "Li", "share": 25}, "added_cations_1e14_per_cm2": {"Li": 1.81, "Mg": 5.44}, "method": "Learned potentials made this structure. NEP89 quenched the two films, and PET-MAD relaxed them, and then, with every mass set to 25 u, melted the middle of the stack at 5000 K, held it at 3200 K for 4.5 ps, cooled it to 1400 K in 9 ps and then to 100 K, and relaxed it. r²SCAN at 500 eV (PAW, Γ point, dipole correction) then relaxed it for up to 12 steps, towards 0.12 eV/Å. Atoms tagged 0 stayed where the potentials put them, and those tagged 2 moved as one body. The undoped stacks' and crystalline oxides' values were calculated beforehand in the DFT code, with the same PAW files. A threshold shift is the vacuum step of a blank, which is the same stack with a layer of HfO₂, less this stack's.", "check_against_measurements": "This method missed its check: for six elements, differences between mean shifts were 0.32 V off, where 0.25 was allowed and predicting no change gives 0.44. That supports a large change's direction, and not its size. The other quantities are unchecked. No measured shift was compared for Li.", "limits": "There is no silicon channel, gate metal or fixed charge, and the layer was put at the interface by hand. The potentials have no explicit long-range electrostatics. PET-MAD's energies favour large dipoles more than r²SCAN's do, so it probably exaggerates differences between layers. The slab's free faces can set its gap. The melt's height is fixed by an assumed volume for each oxide, which the added thickness mostly repeats.", "note": "This is one small glass. Its step scatters from glass to glass by 0.6 to 1.2 V, depending on the layer, so only the mean of many is a prediction. A state's shares are as the DFT code divides it among the atoms, and another division would give other shares.", "zero_of_the_shifts": "The blank only adds HfO₂ to HfO₂, which should shift nothing, yet its vacuum step lies 0.26 ± 0.05 V from that of the stack with no layer, for an unknown cause. So the zero of these shifts is unsure by about that much, and those from the blank were mostly more negative than the measured ones.", "threshold_shift_of_all_cells_V": {"mean": -0.521, "standard_error": 0.086, "cells": 126, "mean_from_the_stack_with_no_layer": -0.262}, "r2SCAN": {"vacuum_step_hafnia_less_silica_eV": 0.011, "slab_gap_eV": 3.995, "highest_filled_state_shares": {"Si": 0.0, "O": 0.95, "Hf": 0.05, "Mg": 0.0, "Li": 0.0}, "lowest_empty_state_shares": {"Si": 0.27, "O": 0.66, "Hf": 0.01, "Mg": 0.04, "Li": 0.02}, "threshold_shift_V": -1.539, "largest_force_left_eV_per_angstrom": 0.067, "dopants": {"Li": {"effective_coordination_number": 2.82, "oxygen_bond_angstrom": 1.96, "share_of_its_oxygens_on_Si": 0.33, "share_of_its_oxygens_on_Hf": 0.67}, "Mg": {"effective_coordination_number": 4.03, "oxygen_bond_angstrom": 1.984, "share_of_its_oxygens_on_Si": 0.67, "share_of_its_oxygens_on_Hf": 0.5}}, "Si_O_Si_bridges": 42, "oxygens_on_one_Si": 13, "O_O_bonds": 0}, "structure_from_the_learned_potentials": {"cell_angstrom": [10.5, 10.5, 28.0], "elements": "Si O O O O O O O O O Si O Si O O Si Si Si O O O O Si O O O O O Si O O Si O O O Si Si O O O O O O O O Si O Si O O Si Si Si O Si Si Si Si O O Si O O Si O O O Si O O Si O O O Hf Hf Hf O O Hf Hf O O O O Hf O O O Hf O O Hf O O O Hf O O Hf Hf Hf O Hf O O O O Hf O Hf O O O Hf Hf O O O O Hf O Hf O Hf O O O O Hf O O O O O O O Hf O O O O Hf Hf O O Mg Mg Li Mg O Mg O Li Mg O O O Mg", "tags": "101111111000101100001001001001001111110001001000101111111000110011000111211211111111222211121212121221211221222221112122212122121222112111211222111111111111111", "positions_angstrom": [[6.579, 4.118, 11.619], [1.604, 3.578, 8.712], [9.04, 1.604, 9.722], [9.809, 4.114, 9.834], [6.832, 5.392, 12.511], [8.381, 9.632, 9.846], [4.291, 8.91, 15.438], [6.1, 4.546, 10.061], [2.284, 8.056, 14.316], [5.848, 6.997, 9.074], [1.526, 3.075, 7.178], [8.261, 9.441, 5.447], [9.27, 2.842, 10.701], [1.726, 1.472, 7.113], [7.644, 8.324, 13.997], [1.572, 7.412, 10.141], [8.939, 3.014, 6.094], [4.393, 4.19, 7.12], [9.164, 0.213, 7.57], [5.529, 4.785, 6.062], [2.759, 0.004, 10.302], [5.599, 0.946, 6.276], [9.341, 0.075, 5.953], [0.446, 6.178, 15.285], [7.541, 5.536, 7.632], [2.897, 3.779, 6.515], [4.101, 0.384, 12.726], [0.413, 10.182, 5.691], [8.28, 0.438, 8.891], [1.99, 7.118, 11.681], [4.138, 5.215, 8.353], [7.196, 8.347, 6.08], [1.121, 6.101, 9.295], [8.95, 0.104, 13.46], [9.194, 8.306, 11.995], [0.941, 7.688, 15.142], [9.202, 8.347, 10.388], [5.433, 3.084, 12.046], [1.435, 9.415, 7.931], [3.192, 10.084, 6.043], [8.231, 4.339, 5.39], [10.46, 2.433, 11.796], [5.116, 2.912, 7.816], [6.744, 0.899, 8.606], [8.462, 7.013, 9.786], [7.1, 5.345, 6.072], [7.702, 2.66, 7.117], [7.386, 6.855, 8.575], [2.919, 8.047, 9.452], [7.171, 6.848, 5.392], [0.848, 4.587, 9.72], [5.038, 5.698, 9.623], [2.76, 0.64, 11.833], [7.964, 3.245, 11.501], [2.94, 9.584, 8.962], [9.019, 9.003, 13.431], [3.953, 7.372, 14.817], [1.708, 10.411, 6.674], [7.702, 8.119, 7.609], [9.097, 1.572, 5.302], [1.426, 3.176, 12.179], [4.311, 7.362, 13.121], [4.488, 10.1, 8.272], [6.295, 1.896, 7.414], [0.287, 8.387, 10.058], [3.002, 5.151, 13.315], [5.653, 8.899, 6.097], [4.717, 10.113, 6.663], [10.487, 3.394, 6.604], [1.466, 4.471, 11.22], [3.297, 6.323, 12.272], [4.105, 5.893, 10.92], [4.575, 5.916, 22.698], [1.066, 6.186, 18.79], [5.146, 5.814, 17.035], [6.014, 9.419, 21.171], [10.36, 2.506, 17.042], [1.363, 3.128, 13.769], [1.14, 4.029, 16.596], [7.402, 0.588, 18.54], [2.278, 7.796, 18.595], [6.452, 2.068, 14.99], [6.306, 2.411, 18.984], [4.092, 7.261, 18.007], [2.134, 5.918, 22.647], [0.764, 2.418, 21.166], [9.826, 9.418, 22.698], [4.899, 0.669, 20.88], [2.636, 2.262, 11.525], [5.094, 2.483, 16.598], [8.745, 9.402, 18.902], [10.148, 7.668, 20.884], [4.997, 9.217, 17.442], [4.9, 7.667, 20.885], [3.54, 1.626, 17.531], [10.15, 4.169, 20.882], [10.102, 9.452, 17.423], [2.134, 2.418, 22.64], [6.524, 7.775, 17.119], [8.68, 4.166, 22.275], [6.017, 2.418, 21.176], [7.656, 4.055, 18.545], [9.826, 5.917, 22.698], [7.783, 7.498, 18.702], [0.874, 2.312, 18.977], [4.9, 4.167, 20.884], [2.175, 0.666, 20.684], [10.221, 8.624, 14.538], [0.765, 5.919, 21.172], [2.134, 9.422, 22.645], [3.427, 4.166, 22.272], [7.385, 2.421, 22.654], [7.428, 4.163, 20.691], [5.923, 0.495, 17.104], [2.629, 4.278, 15.201], [10.361, 5.737, 17.24], [7.427, 0.673, 20.691], [1.214, 8.2, 16.723], [7.426, 7.668, 20.69], [4.575, 9.417, 22.695], [3.428, 0.666, 22.27], [8.714, 2.113, 18.23], [6.014, 5.917, 21.174], [6.498, 4.151, 16.864], [3.429, 7.666, 22.273], [7.384, 9.421, 22.645], [6.199, 9.365, 19.101], [2.177, 4.169, 20.686], [0.931, 9.402, 19.039], [8.679, 7.667, 22.274], [9.828, 2.416, 22.695], [10.148, 0.667, 20.88], [9.097, 4.216, 16.967], [9.555, 2.115, 15.246], [4.575, 2.415, 22.698], [3.973, 4.227, 16.903], [8.421, 10.193, 16.504], [2.145, 0.814, 18.546], [7.385, 5.919, 22.647], [3.364, 9.596, 18.477], [8.862, 5.798, 18.829], [2.177, 7.667, 20.689], [0.764, 9.418, 21.17], [8.68, 0.667, 22.274], [3.871, 2.684, 14.935], [1.596, 0.224, 12.897], [0.019, 1.377, 13.654], [5.09, 1.996, 13.547], [7.85, 3.536, 15.472], [3.043, 9.865, 14.086], [3.199, 6.256, 15.762], [6.362, 6.924, 13.423], [9.205, 7.56, 17.04], [4.238, 3.011, 10.681], [8.016, 0.928, 15.026], [6.294, 5.822, 18.918], [0.764, 0.593, 16.962], [5.472, 6.589, 15.144], [7.827, 8.36, 15.864]]}, "structure_after_r2SCAN": {"cell_angstrom": [10.5, 10.5, 28.0], "elements": "Si O O O O O O O O O Si O Si O O Si Si Si O O O O Si O O O O O Si O O Si O O O Si Si O O O O O O O O Si O Si O O Si Si Si O Si Si Si Si O O Si O O Si O O O Si O O Si O O O Hf Hf Hf O O Hf Hf O O O O Hf O O O Hf O O Hf O O O Hf O O Hf Hf Hf O Hf O O O O Hf O Hf O O O Hf Hf O O O O Hf O Hf O Hf O O O O Hf O O O O O O O Hf O O O O Hf Hf O O Mg Mg Li Mg O Mg O Li Mg O O O Mg", "tags": "101111111000101100001001001001001111110001001000101111111000110011000111211211111111222211121212121221211221222221112122212122121222112111211222111111111111111", "positions_angstrom": [[6.483, 4.034, 11.584], [1.604, 3.578, 8.712], [9.05, 1.62, 9.651], [9.73, 4.128, 9.748], [6.71, 5.266, 12.538], [8.361, 9.634, 9.847], [4.02, 8.791, 15.326], [6.095, 4.553, 10.036], [2.029, 7.943, 14.186], [5.848, 6.997, 9.074], [1.526, 3.075, 7.178], [8.261, 9.441, 5.447], [9.196, 2.862, 10.631], [1.726, 1.472, 7.113], [7.423, 8.239, 13.849], [1.51, 7.392, 10.054], [8.939, 3.014, 6.094], [4.393, 4.19, 7.12], [9.164, 0.213, 7.57], [5.529, 4.785, 6.062], [2.682, 0.016, 10.246], [5.599, 0.946, 6.276], [9.341, 0.075, 5.953], [0.164, 6.067, 15.106], [7.541, 5.536, 7.632], [2.897, 3.779, 6.515], [3.922, 0.311, 12.692], [0.413, 10.182, 5.691], [8.28, 0.438, 8.891], [1.868, 7.027, 11.581], [4.138, 5.215, 8.353], [7.196, 8.347, 6.08], [1.052, 6.09, 9.194], [8.726, 0.025, 13.318], [9.161, 8.22, 11.96], [0.687, 7.569, 15.014], [9.179, 8.338, 10.368], [5.319, 2.996, 11.947], [1.435, 9.415, 7.931], [3.192, 10.084, 6.043], [8.231, 4.339, 5.39], [10.352, 2.439, 11.724], [5.116, 2.912, 7.816], [6.744, 0.899, 8.606], [8.461, 6.995, 9.77], [7.1, 5.345, 6.072], [7.702, 2.66, 7.117], [7.386, 6.855, 8.575], [2.888, 8.032, 9.427], [7.171, 6.848, 5.392], [0.775, 4.587, 9.67], [5.03, 5.694, 9.617], [2.61, 0.613, 11.788], [7.871, 3.186, 11.425], [2.924, 9.575, 8.947], [8.821, 8.93, 13.357], [3.699, 7.261, 14.706], [1.708, 10.411, 6.674], [7.702, 8.119, 7.609], [9.097, 1.572, 5.302], [1.299, 3.176, 12.158], [4.103, 7.285, 13.025], [4.488, 10.1, 8.272], [6.295, 1.896, 7.414], [0.249, 8.395, 9.991], [2.846, 5.013, 13.199], [5.653, 8.899, 6.097], [4.717, 10.113, 6.663], [10.487, 3.394, 6.604], [1.357, 4.455, 11.172], [3.144, 6.208, 12.188], [4.029, 5.818, 10.869], [4.187, 5.759, 22.531], [0.704, 6.042, 18.622], [4.84, 5.693, 16.935], [5.626, 9.262, 21.005], [10.034, 2.388, 16.913], [1.142, 3.073, 13.733], [0.82, 3.921, 16.477], [7.064, 0.439, 18.373], [1.927, 7.648, 18.464], [6.196, 1.972, 14.927], [5.926, 2.276, 18.776], [3.743, 7.125, 17.891], [1.746, 5.761, 22.48], [0.376, 2.261, 21.0], [9.438, 9.261, 22.531], [4.511, 0.512, 20.714], [2.505, 2.242, 11.524], [4.804, 2.348, 16.539], [8.405, 9.263, 18.716], [9.76, 7.511, 20.717], [4.637, 9.082, 17.348], [4.512, 7.51, 20.718], [3.192, 1.475, 17.388], [9.762, 4.012, 20.715], [9.773, 9.308, 17.228], [1.746, 2.262, 22.473], [6.176, 7.648, 17.008], [8.292, 4.01, 22.108], [5.629, 2.261, 21.01], [7.326, 3.916, 18.391], [9.438, 5.76, 22.531], [7.46, 7.361, 18.559], [0.51, 2.156, 18.81], [4.512, 4.01, 20.717], [1.787, 0.509, 20.518], [9.988, 8.588, 14.499], [0.377, 5.762, 21.005], [1.746, 9.265, 22.478], [3.04, 4.009, 22.106], [6.997, 2.264, 22.487], [7.04, 4.006, 20.524], [5.574, 0.336, 16.958], [2.364, 4.166, 15.156], [10.028, 5.607, 17.068], [7.039, 0.516, 20.524], [0.926, 8.053, 16.592], [7.038, 7.511, 20.523], [4.187, 9.26, 22.529], [3.04, 0.509, 22.103], [8.354, 1.98, 18.064], [5.626, 5.76, 21.007], [6.188, 4.058, 16.716], [3.041, 7.509, 22.107], [6.996, 9.264, 22.478], [5.855, 9.23, 18.953], [1.79, 4.012, 20.519], [0.554, 9.248, 18.867], [8.291, 7.51, 22.107], [9.44, 2.26, 22.528], [9.76, 0.51, 20.713], [8.772, 4.082, 16.818], [9.286, 2.021, 15.089], [4.187, 2.258, 22.532], [3.656, 4.102, 16.847], [8.077, 10.077, 16.343], [1.787, 0.661, 18.386], [6.997, 5.762, 22.48], [2.999, 9.451, 18.359], [8.523, 5.661, 18.668], [1.789, 7.51, 20.523], [0.376, 9.261, 21.003], [8.292, 0.51, 22.108], [3.608, 2.583, 14.848], [1.402, 0.174, 12.784], [-0.206, 1.314, 13.539], [4.868, 1.954, 13.478], [7.534, 3.457, 15.326], [2.809, 9.766, 13.996], [2.929, 6.142, 15.63], [6.14, 6.819, 13.353], [8.865, 7.42, 16.852], [4.024, 3.088, 10.689], [7.759, 0.842, 14.878], [5.948, 5.686, 18.78], [0.432, 0.454, 16.785], [5.21, 6.479, 15.036], [7.443, 8.27, 15.739]]}, "run_times": ["melt and quench of 2 cells with the learned potential PET-MAD, 64 runs (159 atoms): 2,486 to 4,878 s each on 4 vCPUs (AMD EPYC, Intel Xeon).", "r²SCAN relaxation, 127 runs (159 atoms): 87 to 1,360 s each on 16 vCPUs (AMD EPYC, Intel Xeon).", "HSE06 single point, 4 runs (159 atoms): 569 to 758 s each on 16 vCPUs (Intel Xeon)."]}